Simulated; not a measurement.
{"formula": "Cu2GeS3", "space_group": "Cc", "property": "the elastic constants, and the bulk, shear and Young's moduli", "method": {"name": "small strains, starting from the crystal as relaxed in vdW-DF3-opt2", "program": "VASP 6.6.1", "run_in": "vdW-DF3-opt2", "as_run": ["VASP strained the relaxed crystal, in vdW-DF3-opt2."], "in_general": "The cell is strained slightly along each independent direction, its atoms are relaxed, and the elastic constants are read from the stresses, in the ground state's own method and magnetic order. The moduli are Hill's means for a dense polycrystal at 0 K. They say how a perfect crystal gives at first, and nothing of when it yields or breaks. Our DFT code, VASP or ABINIT gives the forces and stresses, and our own scripts fit the constants to them. Outside our DFT code they also relax the atoms, and they correct VASP's stress for its cutoff."}, "notes": ["VASP strained the relaxed crystal, in vdW-DF3-opt2."], "structure": {"cell": {"a": 6.444, "b": 11.244, "c": 6.482, "beta": 109.07}, "sites": [["Cu", "4a", 0, 0.0841, 0], ["Cu", "4a", 0.0075, 0.2521, 0.4999], ["Ge", "4a", 0.0216, 0.4124, 0.0187], ["S", "4a", 0.3798, 0.0832, 0.1317], ["S", "4a", 0.3828, 0.2485, 0.6281], ["S", "4a", 0.3883, 0.4151, 0.1259]], "relaxed_in": "vdW-DF3-opt2", "starting_structure": "a calculated one from the Materials Project"}, "values": {"bulk_modulus_in_GPa": 77, "shear_modulus_in_GPa": 33, "Young's_modulus_in_GPa": 86}, "notes_on_the_results": {"notes": ["Elastic constants in GPa (atoms relaxed under strains of about 1%, x along a and y in the plane of a and b): C₁₁ = 134, C₁₂ = 54.2, C₁₃ = 46.6, C₂₂ = 134, C₂₃ = 47.6, C₃₃ = 132, C₄₄ = 27.0, C₅₅ = 27.8, C₆₆ = 37.9, C₁₅ = 12.5, C₂₅ = −11.9, C₃₅ = 1.0, C₄₆ = −10.8.", "A polycrystal, by Hill's mean: bulk modulus 77.3 GPa, shear modulus 32.8 GPa, Young's modulus 86.2 GPa, Poisson's ratio 0.31."]}, "run_times": {"this_calculation": ["The learned potential PET-OMat, finite-difference Hessian to precondition DFT's relaxation, 8 runs (12 atoms): 8 to 9 s each on 4 vCPUs (AMD EPYC), summing to 71 s.", "VASP, vdW-DF3-opt2 relaxation in a fixed cell for the elastic constants, 8 runs (12 atoms, 9×9×9 k-mesh): from 12 min (2 steps) to 41 min (3 steps) on 16 vCPUs, summing to 3.6 h.", "Together these used 58 vCPU-hours."]}}